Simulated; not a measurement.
{"formula": "Hf2AgAu", "space_group": "Pmma", "property": "electric field gradients and quadrupole couplings", "method": {"name": "r²SCAN", "program": "dft", "known_error": "These runs use's own PAW data, which differ from the ground state's."}, "notes": ["The gradients are for atoms at rest. Vzz is the tensor's principal value of largest size. A coupling is the size of eQVzz/h, for the isotope's tabulated quadrupole moment Q (Stone, IAEA, INDC(NDS)-0833, 2021). A site's number counts its element's sites in the structure's order.", "Spin–orbit coupling is left out, which can move the gradients at and beside Hf and Au. In our tests it moved some heavy elements' by next to nothing, and Bi's in Bi₂Se₃ by over half."], "caution": "Some of these results are doubtful; see the notes after them.", "values": {"sites": {"Hf1": {"Vzz_1e21_V_per_m2": 14.6, "asymmetry": 0.5, "isotope": "177Hf", "quadrupole_coupling_size_MHz": 1193, "highest_NQR_line_MHz": 249}, "Hf2": {"Vzz_1e21_V_per_m2": 13.0, "asymmetry": 0.61, "isotope": "177Hf", "quadrupole_coupling_size_MHz": 1062, "highest_NQR_line_MHz": 219}, "Ag": {"Vzz_1e21_V_per_m2": -5.55, "asymmetry": 0.43}, "Au": {"Vzz_1e21_V_per_m2": -15.8, "asymmetry": 0.31, "Vzz_axis": "along c (towards a neighbouring Hf)", "isotope": "197Au", "quadrupole_coupling_size_MHz": 209, "highest_NQR_line_MHz": 106}}}, "structure": {"cell": {"a": 4.884, "b": 4.883, "c": 6.463}, "sites": [["Hf", "2e", 0.25, 0, 0.1413], ["Hf", "2f", 0.25, 0.5, 0.8516], ["Ag", "2e", 0.25, 0, 0.6147], ["Au", "2f", 0.25, 0.5, 0.3732]], "relaxed_in": "r²SCAN", "starting_structure": "a calculated one from the Open Quantum Materials Database"}, "ground_state": {"method": "r²SCAN", "program": "dft", "energy_above_hull_meV_per_atom": 0, "magnetic_order": "none"}, "notes_on_the_results": {"notes": ["By Löwdin's projections in the DFT code, Au's d orbitals hold 9.55 electrons, and dxy + dx²−y² − (dxz + dyz)/2 − dz² is +0.03, with z along the axis of Vzz. These counts move charge from anions to cations, so they compare only between sites with like neighbours, and to about 0.03 electron. A positive imbalance makes Vzz more positive, but uneven p orbitals, which aren't counted, often outweigh it.", "The gradient at Au is less sure than the known error says. Those of linear gold(I) were 11 to 38% too small, and those of square-planar gold(III) up to 1.9 mm/s off, most of all where the measured one is near zero.", "At Hf1, Hf2 and Ag, a coarser mesh of k-points may change the gradient by up to a quarter, or by 0.04 × 10²¹ V/m² where it is small."]}, "run_times": {"this_property": ["r²SCAN single point with electric field gradients (8 atoms, 2,592 k-points): 59 s on 16 vCPUs (Intel Xeon).", "r²SCAN single point with electric field gradients on a coarser k-mesh as a check (8 atoms, 1,134 k-points): 2.1 min on 4 vCPUs (Intel Xeon).", "r²SCAN single point (8 atoms, 588 k-points): 36 s on 4 vCPUs (Intel Xeon).", "Together these used 26 vCPU-minutes."]}}